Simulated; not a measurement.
{"formula": "PbFe3(PO4)(SO4)(OH)6", "space_group": "R3m", "property": "spontaneous polarisation and its reversal", "method": {"name": "r²SCAN+U (U = 2.5 eV on Fe), with a search for a non-polar structure from which the Berry phase could be followed, at 0 K", "program": "The DFT code, with our own scripts for that search", "known_error": "The search can miss a real ferroelectric, as in our tests it did NaNO₂, which reverses by turning its groups."}, "notes": ["The values leave out spin–orbit coupling.", "The remaining notes are on the crystal's structure and ground state.", "In our tests on oxides, the gap in r²SCAN with a U missed measured ones by 0.5 eV on average, and was about as often too wide as too narrow.", "r²SCAN+U can choose the wrong magnetic order, or give one to a crystal that really has none."], "caution": "The crystal's structure or ground state is in some doubt; see the notes after the results.", "values": {"spontaneous_polarisation_μC_per_cm2": null, "switching_barrier_upper_bound_meV_per_atom": null, "polar_well_depth_upper_bound_meV_per_atom": null, "ideal_switching_field_upper_bound_MV_per_cm": null}, "structure": {"cell": {"a": 7.317, "c": 16.776}, "sites": [["Pb", "3a", 0, 0, -0.0021], ["Fe", "9b", 0.164, 0.836, 0.8279], ["H", "9b", 0.1337, 0.8663, 0.556], ["H", "9b", 0.1978, 0.8022, 0.1083], ["P", "3a", 0, 0, 0.6843], ["S", "3a", 0, 0, 0.3091], ["O", "3a", 0, 0, 0.3967], ["O", "3a", 0, 0, 0.5937], ["O", "9b", 0.1144, 0.8856, 0.7172], ["O", "9b", 0.1264, 0.8736, 0.1303], ["O", "9b", 0.207, 0.793, 0.5357], ["O", "9b", 0.2229, 0.7771, 0.9461]], "relaxed_in": "r²SCAN+U (U = 2.5 eV on Fe)", "starting_structure": "a measured one from the Crystallography Open Database"}, "ground_state": {"method": "r²SCAN+U", "program": "dft", "energy_above_hull_meV_per_atom": 0, "magnetic_order": "antiferromagnetic"}, "notes_on_the_results": {"notes": ["No polarisation is given. It would be the change from a non-polar structure that lies halfway between the crystal and a copy with its whole polarisation reversed. No such structure was found in the crystal's own cell that the atoms could reach by moving directly, without colliding. A non-polar structure that leads to no such copy may still lie nearby. Each atom is taken straight to a nearby place of its kind in the reversed copy, so routes on which a group turns far, and most on which layers slide, aren't tried. Nor are those in which spins turn over, or electrons hop between atoms.", "The remaining notes are on the crystal's structure and ground state.", "A non-collinear magnetic order, of which none was calculated, is likely to be lower.", "In its magnetic order, a distortion shifts atoms by up to 0.08 Å, which is averaged out in the structure that is given."]}}